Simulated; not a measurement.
{"formula": "Cu2ZnGeS4", "space_group": "I-4", "property": "core-level binding energy in X-ray photoemission", "of": {"line": "Cu 2p3/2"}, "method": {"name": "HSE06 without the valence electrons' spin–orbit coupling, with a core electron taken out of one atom in a supercell of 64 atoms, and the valence electrons relaxed (ΔSCF)", "program": "dft", "known_error": "In our tests without moments, this calculation in HSE06 put 15 measured lines of elements past Ti too low by 0.4 to 2.8 eV, so only differences between one element's crystals should be set against measurements."}, "notes": ["The hole leaves the supercell charged. The DFT code adds 0.24 eV for its periodic images, with the electrons' permittivity of 8.2 that it gives in r²SCAN.", "Counted from the valence band's top, an energy tells as much of that top as of the atom's charge, and a spectrum that is counted from the Fermi level would lie higher.", "The sites of Cu are numbered as the structure lists them, and a value without a site is the mean over its atoms.", "The energies are the calculation's own, with no measured line to set their scale. In the supercell, the DFT code's search for a lower state of the electrons was off. Satellites, vibrations and surfaces are left out.", "The remaining notes are on the crystal's structure and ground state.", "r²SCAN puts Cu's and Ag's filled d levels too high, so such a compound's gap is typically 0.6 to 1.1 eV too narrow, and can close."], "structure": {"cell": {"a": 5.308, "c": 10.526}, "sites": [["Cu", "2a", 0, 0, 0], ["Cu", "2c", 0, 0.5, 0.25], ["Zn", "2b", 0, 0, 0.5], ["Ge", "2d", 0, 0.5, 0.75], ["S", "8g", 0.2423, 0.2501, 0.8729]], "relaxed_in": "r²SCAN", "starting_structure": "a calculated one from the Materials Cloud three-dimensional crystals database, as copied in the data set Massive Atomic Diversity"}, "values": {"binding_energy_from_the_valence_band_top_eV": 929.5, "binding_energy_from_the_valence_band_top_by_site_eV": {"Cu1": 929.51, "Cu2": 929.5}, "counted_from": "the valence band's top"}, "ground_state": {"method": "r²SCAN", "program": "dft", "energy_above_hull_meV_per_atom": 0, "magnetic_order": "none"}, "notes_on_the_results": {"notes": ["The same calculation in plain r²SCAN gives a mean of 935.50 eV. Part of that difference is the core's own, and alike in all of the element's crystals."]}, "run_times": {"this_property": ["HSE06 single point (8 atoms, 72 k-points): 10 s on 16 vCPUs (AMD EPYC).", "r²SCAN DFPT permittivity and Born charges with their ground state (8 atoms, 245 k-points, 245-point k-mesh for the density and further k-points of its own for the field's response): 25 s on 16 vCPUs (AMD EPYC).", "pydefect, image-charge correction: 1 s on 4 vCPUs (Intel Xeon).", "HSE06 ΔSCF core-level binding energy from a ground state and a spin-polarised core-hole run, 2 runs (64 atoms, 9 k-points): 21 to 22 min each on 32 vCPUs (AMD EPYC).", "r²SCAN single point (8 atoms, 72 k-points): 4 s on 4 vCPUs (AMD EPYC).", "r²SCAN ΔSCF core-level binding energy from a ground state and a spin-polarised core-hole run, 2 runs (64 atoms, 9 k-points): 61 to 66 s each on 16 vCPUs (AMD EPYC).", "Together these used 24 vCPU-hours."]}}